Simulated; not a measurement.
{"formula": "BaCu6As2", "space_group": "P4/mmm", "property": "relaxed structure and formation energy", "method": {"name": "r²SCAN", "program": "dft", "known_error": "On compounds other than oxides and halides in our tests, it missed measured formation enthalpies by 0.06 eV per atom and volumes by 1.6% on average. Its competing phases and elements may have used any of our builds. Put on one zero, their energies agreed within 0.13 meV per atom in nine of ten, but about one magnetic run in fifty ended in another state."}, "notes": ["A learned potential took the relaxation's first steps, and DFT finished it. No distortion of lower symmetry was looked for, except any that an order of spins or orbitals brings, so the crystal may be unstable against one.", "The hull is built from a list of measured and predicted phases of these elements, in the same method. Most of those were relaxed by a learned potential and then loosely by DFT, which in a few left the potential's cell as it was.", "In our tests the cohesive energies of 22 transition metals missed by 0.4 eV per atom on average, and a compound carries its elements' errors in proportion.", "The states at the Fermi level are averaged over about 0.1 eV.", "A label such as Cu1 counts that element's sites, in the structure's order.", "The formation energy is relative to bcc Ba, fcc Cu and black As (not its usual form).", "Our list of phases has no other structure of this formula, so none was compared."], "values": {"formation_energy_eV_per_atom": -0.332, "energy_above_hull_meV_per_atom": 14, "cohesive_energy_eV_per_atom": 3.79, "band_gap_eV": 0.0, "states_at_fermi_level_per_eV_per_atom": 0.33, "unenhanced_sommerfeld_coefficient_mJ_per_K2_per_mol_of_atoms": 0.77, "density_g_per_cm3": 7.29, "volume_Å3_per_atom": 16.91, "magnetic_order": "none", "dimensions_of_bonding": 3, "is_polar": false, "nearest_neighbours_Å": {"Cu–As": 2.42, "Cu–Cu": 2.5, "Ba–As": 3.44}, "neighbours": {"Ba": "8 As at 3.44 Å [BaAs₈ cube]", "Cu1": "12 Cu (8 at 2.50 and 4 at 2.94 Å)", "Cu2": "12 Cu (8 at 2.50 and 4 at 2.94 Å) and 2 As at 2.61 Å", "Cu3": "2 As at 2.42 Å and 9 Cu (4 at 2.50, 1 at 2.76 and 4 at 2.94 Å)", "As": "5 Cu (4 at 2.42 and 1 at 2.61 Å) and 4 Ba at 3.44 Å"}, "shortest_distances_of_other_pairs_Å": {"Ba–Cu": 3.67}, "lowest_mixture_of_other_formulas": [{"formula": "Ba2Cu3As4", "space_group": "Ibam", "share_of_atoms": 0.5, "formation_energy_eV_per_atom": -0.692, "structure_is_by_analogy": true}, {"formula": "Cu", "share_of_atoms": 0.5}], "energy_above_that_mixture_meV_per_atom": 14}, "structure": {"cell": {"a": 4.158, "c": 8.801}, "sites": [["Ba", "1a", 0, 0, 0], ["Cu", "1b", 0, 0, 0.5], ["Cu", "1d", 0.5, 0.5, 0.5], ["Cu", "4i", 0, 0.5, 0.3429], ["As", "2h", 0.5, 0.5, 0.2032]], "relaxed_in": "r²SCAN", "before_relaxation": {"source": "a calculated one from the Materials Project", "space_group": "P4/mmm", "cell": {"a": 4.165, "c": 8.769}, "sites": [["Ba", "1a", 0, 0, 0], ["Cu", "1b", 0, 0, 0.5], ["Cu", "1d", 0.5, 0.5, 0.5], ["Cu", "4i", 0, 0.5, 0.3414], ["As", "2h", 0.5, 0.5, 0.2024]]}}, "notes_on_the_results": {"notes": ["Through its 8 As, Ba shares faces with 4 Ba, and edges with 4 Ba. That count leaves out Cu.", "The relaxed crystal is itself among the listed phases, one from the Materials Project, and the Materials Project or the COD lists a sample in its space group.", "No lower state came from starting with parallel spins."]}, "run_times": {"relaxation_and_ground_state": ["r²SCAN single point, 5 runs (9 atoms): from 8 s (216 k-points, light settings) to 17 s (576 k-points) on 4 vCPUs (AMD EPYC), summing to 64 s.", "r²SCAN relaxation (9 atoms, 294 k-points, 4 steps): 14 s on 4 vCPUs (AMD EPYC).", "r²SCAN relaxation (9 atoms, 576 k-points, 5 steps): 17 s on 16 vCPUs (Intel Xeon).", "r²SCAN single point with band energies (9 atoms, 294 k-points, bands at 148 k-points): 12 s on 16 vCPUs (AMD EPYC).", "Together these used 13 vCPU-minutes."]}}